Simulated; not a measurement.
{"formula": "CsBaScBr6", "space_group": "P-31c", "property": "electric field gradients and quadrupole couplings", "method": {"name": "r²SCAN+rVV10", "program": "dft", "known_error": "In our tests on 74 crystals, 83 quadrupole couplings of various elements lay typically 10% from the measured ones, and within 25% four times in five, though small ones can be far off."}, "notes": ["The gradients are for atoms at rest. Vzz is the tensor's principal value of largest size. A coupling is the size of eQVzz/h, for the isotope's tabulated quadrupole moment Q (Stone, IAEA, INDC(NDS)-0833, 2021).", "The remaining notes are on the crystal's structure and ground state.", "The gap of a halide in r²SCAN+rVV10 is typically 25 to 35% too narrow, by our tests."], "values": {"sites": {"Cs": {"Vzz_1e21_V_per_m2": 1.48, "asymmetry": 0.0, "isotope": "133Cs", "quadrupole_coupling_size_MHz": 0.122, "highest_NQR_line_MHz": 0.026}, "Ba": {"Vzz_1e21_V_per_m2": 5.91, "asymmetry": 0.0, "isotope": "137Ba", "quadrupole_coupling_size_MHz": 33.7, "highest_NQR_line_MHz": 16.9}, "Sc": {"Vzz_1e21_V_per_m2": -0.32, "asymmetry": 0.0, "isotope": "45Sc", "quadrupole_coupling_size_MHz": 1.7, "highest_NQR_line_MHz": 0.363}, "Br": {"Vzz_1e21_V_per_m2": 11.4, "asymmetry": 0.37, "Vzz_axis": "towards a neighbouring Sc", "isotope": "79Br", "quadrupole_coupling_size_MHz": 85.0, "highest_NQR_line_MHz": 43.5}}}, "structure": {"cell": {"a": 7.881, "c": 13.711}, "sites": [["Cs", "2b", 0, 0, 0], ["Ba", "2c", "1/3", "2/3", 0.25], ["Sc", "2d", "2/3", "1/3", 0.25], ["Br", "12i", 0.0517, 0.4042, 0.6355]], "relaxed_in": "r²SCAN+rVV10", "starting_structure": "a calculated one from the Alexandria database"}, "ground_state": {"method": "r²SCAN+rVV10", "program": "dft", "energy_above_hull_meV_per_atom": 100, "magnetic_order": "none"}, "notes_on_the_results": {"notes": ["By Löwdin's projections, Br's p orbital along the axis of Vzz holds 1.75 electrons, and the two across it 1.85 each on average. These counts move charge from anions to cations, so they compare only between sites with like neighbours, and to about 0.03 electron. In our tests an imbalance of under 0.2 electron followed the gradient poorly."]}, "run_times": {"this_property": ["r²SCAN+rVV10 single point with electric field gradients (18 atoms, 75 k-points): 12 s on 16 vCPUs (Intel Xeon).", "r²SCAN+rVV10 single point (18 atoms, 75 k-points): 11 s on 16 vCPUs (Intel Xeon).", "Together these used 6.1 vCPU-minutes."]}}